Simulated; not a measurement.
{"formula": "Ti2ON2", "space_group": "P1", "property": "spin–orbit splittings at the band edges", "method": {"name": "r²SCAN with spin–orbit coupling", "program": "dft", "known_error": "In our tests on 11 semiconductors with no atom heavier than tellurium, r²SCAN's split-off energies were typically 5% under the measured ones (in Carrier and Wei, arXiv:cond-mat/0403409), while its gaps are usually too narrow, and its spin splittings have had only one test against measurement (Sakano et al., arXiv:1205.3005)."}, "notes": ["The bands, and so the gap, were made self-consistent with spin–orbit coupling, with no atom moved.", "The remaining notes are on the crystal's structure and ground state.", "The gap in r²SCAN is typically 20 to 30% too narrow, by our tests."], "values": {"r²SCAN_gap_without_the_coupling_eV": 1.27, "r²SCAN_gap_with_the_coupling_eV": 1.27, "valence_top_at": "Γ", "conduction_bottom_at": "Γ", "valence_spin_splitting_meV": 0, "valence_spin_splitting_coefficient_α_eV_Å": "under 0.05", "conduction_spin_splitting_meV": 0, "conduction_spin_splitting_coefficient_α_eV_Å": "under 0.05"}, "structure": {"cell": {"a": 8.162, "b": 8.162, "c": 8.163, "alpha": 109.38, "beta": 109.54, "gamma": 109.39}, "sites": [["Ti", "1a", 0, 0, 0], ["Ti", "1a", 0.0048, 0.5053, 0.5223], ["Ti", "1a", 0.0459, 0.2612, 0.8153], ["Ti", "1a", 0.2109, 0.4653, 0.2631], ["Ti", "1a", 0.2533, 0.7122, 0.9797], ["Ti", "1a", 0.2744, 0.2334, 0.486], ["Ti", "1a", 0.3035, 0.0586, 0.7726], ["Ti", "1a", 0.4696, 0.7589, 0.7306], ["Ti", "1a", 0.5138, 0.0252, 0.533], ["Ti", "1a", 0.5182, 0.5325, 0.0354], ["Ti", "1a", 0.5636, 0.2737, 0.3098], ["Ti", "1a", 0.7197, 0.976, 0.2729], ["Ti", "1a", 0.7496, 0.2971, 0.0549], ["Ti", "1a", 0.7665, 0.8131, 0.5611], ["Ti", "1a", 0.8014, 0.5552, 0.7632], ["Ti", "1a", 0.9817, 0.777, 0.2363], ["O", "1a", 0.0209, 0.5646, 0.2904], ["O", "1a", 0.2355, 0.7911, 0.7516], ["O", "1a", 0.2787, 0.2888, 0.745], ["O", "1a", 0.2841, 0.2499, 0.2481], ["O", "1a", 0.4651, 0.9779, 0.2459], ["O", "1a", 0.4681, 0.7416, 0.4686], ["O", "1a", 0.7379, 0.5038, 0.9726], ["O", "1a", 0.9722, 0.0262, 0.2552], ["N", "1a", 0.0054, 0.4684, 0.7447], ["N", "1a", 0.052, 0.0045, 0.7851], ["N", "1a", 0.0622, 0.7906, 0.0337], ["N", "1a", 0.2354, 0.9663, 0.4796], ["N", "1a", 0.2496, 0.4776, 0.5295], ["N", "1a", 0.289, 0.5265, 0.0744], ["N", "1a", 0.4988, 0.2784, 0.0591], ["N", "1a", 0.5166, 0.7489, 0.9794], ["N", "1a", 0.5486, 0.2908, 0.5711], ["N", "1a", 0.5613, 0.0549, 0.7946], ["N", "1a", 0.736, 0.7817, 0.7929], ["N", "1a", 0.7498, 0.7421, 0.2931], ["N", "1a", 0.7765, 0.553, 0.5081], ["N", "1a", 0.7836, 0.0637, 0.558], ["N", "1a", 0.789, 0.2416, 0.2859], ["N", "1a", 0.9657, 0.2423, 0.0126]], "relaxed_in": "r²SCAN", "starting_structure": "a calculated one from the Materials Project"}, "ground_state": {"method": "r²SCAN", "program": "dft", "energy_above_hull_meV_per_atom": 61, "magnetic_order": "none"}, "notes_on_the_results": {"notes": ["Without the coupling, the valence edge at Γ has three levels within 263 meV. With it, the second pair of levels there lies 166 meV lower than the first, and the third 264 meV lower. The closest fit to one threefold level has a split-off energy of 15 meV. That doesn't count as a value, since unrelated levels can fit so small an energy by chance.", "Without the coupling, the conduction edge isn't a threefold level that lies clear of the other bands, so it gets no split-off energy.", "Spins at the valence edge: the band's two branches lie within 1 meV of each other. Near Γ they have no splitting that is linear in k, or one with a coefficient under 0.05 eV Å. The fit gives about 0.023, which is too small to be resolved here.", "Spins at the conduction edge: the band's two branches lie within 1 meV of each other. Near Γ they have no splitting that is linear in k, or one with a coefficient under 0.05 eV Å."]}, "run_times": {"this_property": ["r²SCAN+SOC single point with band energies (40 atoms, 3×3×3 k-mesh, with a search for the band edges over many further k-points): 3.4 min on 16 vCPUs (AMD EPYC)."]}}